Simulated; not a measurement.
{"formula": "Ga8Al3", "space_group": "C2/m", "property": "relaxed structure and formation energy", "method": {"name": "r²SCAN", "program": "dft", "known_error": "On alloys and other crystals with few anions or none in our tests, it missed measured formation enthalpies by 0.05 eV per atom and volumes by 1.5% on average. Its competing phases and elements may have used any of our builds. Put on one zero, their energies agreed within 0.13 meV per atom in nine of ten, but about one magnetic run in fifty ended in another state."}, "notes": ["A learned potential took the relaxation's first steps, and DFT finished it. No distortion of lower symmetry was looked for, except any that an order of spins or orbitals brings, so the crystal may be unstable against one.", "The hull is built from a list of measured and predicted phases of these elements, in the same method. Most of those were relaxed by a learned potential and then loosely by DFT, which in a few left the potential's cell as it was.", "The states at the Fermi level are averaged over about 0.1 eV.", "A label such as Ga1 counts that element's sites, in the structure's order.", "The formation energy is relative to α-Ga and fcc Al.", "Our list of phases has no other structure of this formula, so none was compared."], "values": {"formation_energy_eV_per_atom": 0.126, "energy_above_hull_meV_per_atom": 126, "cohesive_energy_eV_per_atom": 2.92, "band_gap_eV": 0.0, "states_at_fermi_level_per_eV_per_atom": 0.37, "unenhanced_sommerfeld_coefficient_mJ_per_K2_per_mol_of_atoms": 0.87, "density_g_per_cm3": 5.64, "volume_Å3_per_atom": 17.09, "magnetic_order": "none", "dimensions_of_bonding": 3, "is_polar": false, "nearest_neighbours_Å": {"Ga–Ga": 2.82, "Ga–Al": 2.85}, "neighbours": {"Ga1": "8 Ga at 2.86 to 2.95 Å and 4 Al (2 at 2.87 and 2 at 2.93 Å) [cuboctahedron]", "Ga2": "4 Al (1 at 2.85, 1 at 2.86 and 2 at 2.94 Å) and 8 Ga at 2.86 to 2.94 Å [cuboctahedron]", "Ga3": "7 Ga at 2.82 to 2.98 Å and 5 Al (3 at 2.87 and 2 at 2.93 Å) [cuboctahedron]", "Ga4": "8 Ga at 2.84 to 2.95 Å and 4 Al at 2.88 Å [cuboctahedron]", "Al1": "12 Ga at 2.85 to 2.94 Å [cuboctahedron]", "Al2": "11 Ga at 2.86 to 2.93 Å and 1 Al at 2.87 Å [cuboctahedron]"}, "lowest_mixture_of_other_formulas": [{"formula": "Ga", "share_of_atoms": 0.727}, {"formula": "Al", "share_of_atoms": 0.273}], "energy_above_that_mixture_meV_per_atom": 126}, "structure": {"cell": {"a": 9.156, "b": 4.189, "c": 10.09, "beta": 103.66}, "sites": [["Ga", "4i", 0.1829, 0, 0.2738], ["Ga", "4i", 0.2725, 0, 0.9095], ["Ga", "4i", 0.3664, 0, 0.5462], ["Ga", "4i", 0.455, 0, 0.1818], ["Al", "2a", 0, 0, 0], ["Al", "4i", 0.092, 0, 0.6365]], "relaxed_in": "r²SCAN", "before_relaxation": {"source": "a calculated one from the Alexandria database", "space_group": "C2/m", "cell": {"a": 9.318, "b": 4.137, "c": 10.696, "beta": 105.97}, "sites": [["Ga", "4i", 0.1839, 0, 0.2739], ["Ga", "4i", 0.2735, 0, 0.9096], ["Ga", "4i", 0.3671, 0, 0.5471], ["Ga", "4i", 0.4553, 0, 0.182], ["Al", "2a", 0, 0, 0], ["Al", "4i", 0.0927, 0, 0.6347]]}}, "notes_on_the_results": {"notes": ["No moments survive from a start with parallel spins."]}, "run_times": {"relaxation_and_ground_state": ["The learned potential PET-MAD, first guess at the structure, which DFT may not use (11 atoms): 15 s on 4 vCPUs (AMD EPYC).", "r²SCAN single point, 2 runs (11 atoms): 10 s (180 k-points, light settings) and 14 s (54 k-points, spin-polarised) on 4 vCPUs (AMD EPYC).", "r²SCAN single point, 2 runs (11 atoms): 8 s (180 k-points, spin-polarised, light settings) and 13 s (540 k-points) on 16 vCPUs (AMD EPYC).", "r²SCAN relaxation, 2 runs (11 atoms): 16 s (225 k-points, 10 steps) and 32 s (540 k-points, 8 steps) on 16 vCPUs (AMD EPYC).", "r²SCAN single point with band energies (11 atoms, 288 k-points, bands at 341 k-points): 17 s on 16 vCPUs (AMD EPYC).", "Together these used 26 vCPU-minutes."]}}